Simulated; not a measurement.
{"formula": "Ti6MoRu", "space_group": "I4/mmm", "property": "magnetic ordering temperature, exchange couplings and magnons", "method": {"name": "r²SCAN linear response, with a classical Monte Carlo", "program": "The DFT code and UppASD 6.0.2"}, "notes": ["The spins are turned slightly, with all the electrons free to relax, and the energy is mapped on E = −Σ J e·e over pairs of unit vectors, so a positive J favours parallel spins.", "The Curie–Weiss temperature is much rougher than an ordering temperature, and can have the wrong sign where couplings compete.", "A coupling's neighbours are the number of such pairs that an atom of its first site has, on average.", "An element's sites are numbered as they come in the structure.", "The remaining notes are on the crystal's structure and ground state.", "r²SCAN can give a metal moments that are too large, or that the real one lacks, and can choose the wrong order."], "caution": "Some of these results are doubtful; see the notes after them.", "structure": {"cell": {"a": 4.432, "c": 13.267}, "sites": [["Ti", "4e", 0, 0, 0.2486], ["Ti", "8g", 0, 0.5, 0.1114], ["Mo", "2a", 0, 0, 0], ["Ru", "2b", 0, 0, 0.5]], "relaxed_in": "r²SCAN", "starting_structure": "a calculated one from the Alexandria database"}, "values": {"neel_temperature_K": 324, "mean_field_temperature_K": 445, "curie_weiss_temperature_K": -326, "model_keeps_the_order": true, "magnon_bandwidth_meV": 162, "fastest_magnon_speed_km_per_s": 56, "mean_spins_with_what_they_induce_μB": {"Ti1": 1.74}, "chief_couplings": [{"pair": "Ti1–Ti1", "distance_Å": 3.13, "neighbours": 4, "spins": "opposed", "J_meV": -24.9}, {"pair": "Ti1–Ti1", "distance_Å": 4.43, "neighbours": 4, "spins": "parallel", "J_meV": -5.0}, {"pair": "Ti1–Ti1", "distance_Å": 6.27, "neighbours": 4, "spins": "parallel", "J_meV": 5.7}, {"pair": "Ti1–Ti1", "distance_Å": 7.01, "neighbours": 8, "spins": "opposed", "J_meV": 0.5}, {"pair": "Ti1–Ti1", "distance_Å": 7.34, "neighbours": 8, "spins": "parallel", "J_meV": 1.5}]}, "ground_state": {"method": "r²SCAN", "program": "dft", "energy_above_hull_meV_per_atom": 50, "magnetic_order": "antiferromagnetic"}, "notes_on_the_results": {"notes": ["The state that began with all its spins parallel has lost its moments, and lies 39 meV per spin above this order in r²SCAN, which is far less than parallel spins do in the model. So its spins don't follow the model, and none of these values can be relied on.", "In this calculation it is a metal.", "All of one atom's couplings add up to: Ti1 +115 meV. In such a sum each counts as positive where it favours this order. The model fades them out between 12 and 24 Å, and each sum is of the faded ones, though the chief couplings are given whole. In the model, parallel spins lie 100 meV per spin above this order, with the structure held.", "In the model this order is stable against every small turn, so no spiral, canting or other order lies lower.", "The magnons are from linear spin-wave theory without anisotropy. The higher magnons would be broadened by the electrons' spin flips.", "The response is on a k-mesh of 864 points, with a smearing of 0.1 eV.", "A metal's distant couplings converge slowly. In our test on 142 metals of up to 16 atoms, by the force theorem, a k-mesh 1.5 times as fine, with the couplings faded out by 36 Å, changed the mean-field temperature by a median 1%. It changed those stiffnesses and magnon speeds that we would give as values by a median 3%, and one in ten by over 14%, and it reversed the order's stability against small turns in 9 of the metals."]}, "run_times": {"this_property": ["r²SCAN single point (8 atoms, 147 k-points, spin-polarised, light settings): 17 s on 4 vCPUs (AMD EPYC).", "r²SCAN single point with exchange couplings (8 atoms, 864 k-points, spin-polarised): 9.6 min on 8 vCPUs (Intel Xeon).", "UppASD, classical Heisenberg Monte Carlo temperature scan with the model's ground state and spin waves (2 spins and 918 couplings per cell, supercells of some thousands of spins): 8.7 min on 2 vCPUs (AMD EPYC).", "Together these used 95 vCPU-minutes."]}}